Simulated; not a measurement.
{"formula": "Co3Si", "space_group": "P6_3/mmc", "property": "surface energy and work function", "of": {"face": "(1 0 -1 1)", "termination": "CoSi, with 2 Co at 0.98 Å beneath it as cut"}, "method": {"name": "r²SCAN on a slab", "program": "dft", "known_error": "In our r²SCAN tests on four faces of Fe and Ni, work functions were 0.25 to 1.0 eV too low, and Fe's mean surface energy matched measurement; other magnets' are untested."}, "notes": ["The slab was started in the crystal's magnetic order, and no other was tried at the face.", "The surface stress is rough: in our test on one face of a metal, it went from 0.8 to 1.9 N/m with the mesh and the thickness.", "The moments are sizes, for each element's outermost atoms, however deep those lie. Each is within a sphere whose radius is about 0.4 of its atom's shortest bond, so a change in that bond at the face changes the value by that alone.", "The cut breaks 34.7 Co–Co (2.49 Å) and 34.7 Co–Si (2.46 Å) bonds per nm², for the two new faces together.", "The slab is bare and stoichiometric. A learned potential (PET-OMat) chose its cut and starting positions, from which r²SCAN relaxed it. A reconstruction may have been missed, and no other thickness was tried.", "The remaining notes are on the crystal's structure and ground state.", "A real form can lie above another if it is made at high pressure or temperature. DFT can also misrank two forms, as r²SCAN puts rutile above anatase, and hcp Co above bcc.", "r²SCAN puts the magnetic metals Cr, Fe and Co too low in energy beside many of their compounds, so one that has been made can seem unstable, most of all where that element is among its competing phases.", "r²SCAN can give a metal moments that are too large, or that the real one lacks, and can choose the wrong order."], "values": {"surface_energy_J_per_m2": 2.15, "work_function_eV": 4.72, "tensile_surface_stress_averaged_over_directions_N_per_m": 1.7, "outer_atoms_move_out_from_slab_middle_A": {"Co": -0.11, "Si": -0.08}, "moment_within_spheres_of_topmost_atoms_μB": {"Co": 1.72}, "their_moment_within_spheres_in_the_crystal_μB": {"Co": 1.43}}, "structure": {"cell": {"a": 4.91, "c": 4.058}, "sites": [["Co", "6h", 0.8311, 0.6622, 0.25], ["Si", "2c", "1/3", "2/3", 0.25]], "relaxed_in": "r²SCAN", "starting_structure": "a calculated one from the Materials Project", "slab": {"atoms": 32, "thickness_A": 11.7, "surface_cell": {"a": 4.91, "b": 6.37, "gamma": 67.3}}}, "ground_state": {"method": "r²SCAN", "program": "dft", "energy_above_hull_meV_per_atom": 96, "magnetic_order": "ferromagnetic"}, "notes_on_the_results": {"notes": ["Another cut of this face gives 2.24 J/m².", "The remaining notes are on the crystal's structure and ground state.", "The crystal lies 96 meV per atom above another structure of this formula, one built by analogy with a form of Fe₃Si, in space group Fm-3m."]}, "run_times": {"this_property": ["The learned potential PET-OMat, first guess at the structure, which DFT may not use (8 atoms): 9 s on 4 vCPUs (Intel Xeon).", "The learned potential PET-OMat, screening and relaxations of candidate slabs, 3 runs (at most 96 atoms): from 27 s (1 face) to 1.7 min (12 faces) on 16 vCPUs, summing to 3.0 min.", "r²SCAN relaxation in a fixed cell, 4 runs (spin-polarised, cell with vacuum): from 5.7 min (24 atoms, 72 k-points, 5 steps) to 17 min (24 atoms, 64 k-points, 5 steps) on 16 vCPUs (AMD EPYC), summing to 42 min.", "r²SCAN single point, 6 runs (spin-polarised): from 97 s (8 atoms, 2,464 k-points) to 11 min (24 atoms, 121 k-points, cell with vacuum) on 16 vCPUs, summing to 30 min.", "r²SCAN single point (8 atoms, 1,936 k-points, spin-polarised): 55 s on 4 vCPUs (AMD EPYC).", "r²SCAN relaxation in a fixed cell, with its SCF unconverged (24 atoms, 64 k-points, spin-polarised, cell with vacuum): 2.5 min on 16 vCPUs (Intel Xeon).", "Together these used 21 vCPU-hours.", "These runs were for 4 cuts of its faces together."]}}